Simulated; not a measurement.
{"material": "amorphous Ge₃₂Se₆₃S₅", "family": "selector and phase-change alloys", "design": {"base": "Se", "second": "S", "second_percent": 5, "third": "Ge", "third_percent": 32, "fourth": null, "fourth_percent": 0}, "nominal_atomic_percent": {"Ge": 32.0, "S": 5.0, "Se": 63.0}, "method": "A learned potential (a NEP) cooled 6 melts of about 100 atoms (starting temperature 1200 K) at 0.7 K/ps, under 0.3 GPa, and another, PET-MAD, annealed them. r²SCAN+rVV10 then relaxed each glass's atoms and volume at 0 K. The melts were cooled under a load, which was chosen to bring six trial glasses near their measured densities. So fast a quench leaves more disorder than a real glass has, and the composition may really crystallise or unmix. VASP then calculated the cells in r²SCAN+rVV10 at one k-point, without spin. A cell counts as relaxed if no force is over 0.15 eV/Å. A learned potential proposes how the ions follow a strain or a field, and directions in which it slides are pinned. That can leave one cell's modulus a fifth too high. The moduli are Voigt's averages, an upper bound. Neighbours are counted within 0.4 Å of the sum of their covalent radii but not across four-membered rings, and their means are over the atoms. The mean bond length averages each kind of bond's median. The formation energy is from the elements' crystals and molecules, whose runs had their own cutoff and k-meshes, with no correction. The electrons' responses are plain r²SCAN's. The spectrum is of independent electrons on a finer mesh, with the empty bands raised by HSE06's shift. Tauc's line is fitted where α is 100,000 to 400,000 per cm. The index is at 1550 nm, from that spectrum alone. The index leaves out the defects' absorption, below the Tauc gap or under 0.25 eV in r²SCAN. A nearly gapless cell's index can be a fifth from the others'.", "check_against_measurements": {"summary": "Against measurements on chalcogenide films and glasses, this method's mean error, and its root-mean-square error in a change, were: density 3% low and 4% (32 cases, and 1 with no value); Young's modulus 14% low and 20% (32 cases); index 7% high and 11% (18 cases); dielectric constant κ 4% high and 24% (8 cases, and 2 with no value); Tauc gap 22% low and 29% (27 cases). Over amorphous materials of all sorts, they were 1% high and 2% for 50 bond lengths, and 1% high and 13% for 53 coordination numbers. Between like materials the Tauc gap did no better than predicting no change. There were too few cases to judge dielectric constant κ. No formation energy or thermal conductivity was compared.", "properties": {"density": {"bar": "met", "least_change_taken_as_resolved": "10%"}, "Young's modulus": {"bar": "missed, with an error in a change of 20%, against a bar of 13% and 44% for predicting no change", "least_change_taken_as_resolved": "22%"}, "refractive index": {"bar": "missed, with an error in a change of 11%, against a bar of 3.5% and 22% for predicting no change", "least_change_taken_as_resolved": "13%"}, "mean bond length": {"bar": "missed, with an error in a change of 2.7% among films, against a bar of 2% and 22% for predicting no change", "least_change_taken_as_resolved": "4%"}, "mean coordination number": {"bar": "missed, with an error in a change of 13% (15% among films), against a bar of 10% and 69% for predicting no change", "least_change_taken_as_resolved": "17%"}}, "failed": {"Tauc gap, between like materials": "an error in a change of 29%, against a bar of 9% and 24% for predicting no change"}}, "remarks": ["Tauc's line is fitted to the cells' mean r²SCAN spectrum of independent electrons, raised by that much, where α is 100,000 to 400,000 cm⁻¹."], "density_g_per_cm3": {"mean": 4.038, "standard_error": 0.027, "cells": 6}, "youngs_modulus_gpa": {"mean": 15.1, "standard_error": 0.76, "cells": 6}, "refractive_index": {"mean": 2.4, "standard_error": 0.028, "cells": 4}, "static_dielectric_constant": {"mean": 7.982, "standard_error": 0.414, "cells": 4}, "tauc_gap_ev": {"mean": 1.453, "standard_error": 0.181, "cells": 4}, "mean_coordination": {"mean": 2.637, "standard_error": 0.003, "cells": 6}, "mean_bond_length_angstrom": {"mean": 2.369, "standard_error": 0.001, "cells": 6}, "formation_energy_ev_per_atom": {"mean": -0.202, "standard_error": 0.005, "cells": 6}, "reuss_lower_bound_on_youngs_modulus_gpa": 12.666, "neighbours": {"Ge": {"S": {"number": 0.318, "median_distance_angstrom": 2.247}, "Se": {"number": 3.609, "median_distance_angstrom": 2.381}}, "S": {"Ge": {"number": 2.033, "median_distance_angstrom": 2.247}, "Se": {"number": 0.033, "median_distance_angstrom": 2.204}}, "Se": {"Ge": {"number": 1.833, "median_distance_angstrom": 2.381}, "Se": {"number": 0.185, "median_distance_angstrom": 2.35}}}, "spectrum": {"note": "Near and below the gap it includes the defect states that so fast a quench leaves.", "photon_energy_ev": [0.5, 1.0, 1.5, 2.0, 2.5, 3.0, 3.5, 4.0, 4.5], "epsilon_2": [0.0, 0.0, 0.199, 0.197, 1.429, 3.371, 4.735, 4.702, 4.691]}, "notes_on_the_results": {"remarks": ["HSE06's highest filled and lowest empty levels at Γ, which may be a defect's, lie 1.94, 1.82, 2.02, 1.43 eV apart in the cells. It puts the six levels on each side of the gap 0.60 eV further apart, on average, than r²SCAN does.", "The cells' own indices are 2.407, 2.364, 2.352, 2.476, and those cells' mean density is 4.046 g/cm³."]}, "run_times": ["melt and quench on a learned NEP in LAMMPS, and an anneal on PET-MAD-S 1.6, 6 runs (100 atoms): 1,038 to 1,108 s each on 4 vCPUs (AMD EPYC).", "r²SCAN+rVV10 relaxation in VASP, 6 runs (100 atoms): 473 to 1,585 s each on 16 vCPUs (AMD EPYC).", "r²SCAN response to a field in VASP, 4 runs (100 atoms): 1,676 to 2,338 s each on 16 vCPUs (AMD EPYC).", "r²SCAN+rVV10 force constants in VASP, 4 runs (100 atoms): 725 to 832 s each on 16 vCPUs (AMD EPYC).", "r²SCAN+rVV10 elastic constants in VASP, 6 runs (100 atoms): 1,260 to 1,879 s each on 16 vCPUs (AMD EPYC).", "HSE06 levels in VASP, 4 runs (100 atoms): 149 to 215 s each on 16 vCPUs (AMD EPYC, Intel Xeon).", "r²SCAN optical spectrum in VASP, 4 runs (100 atoms): 502 to 807 s each on 16 vCPUs (AMD EPYC, Intel Xeon)."]}